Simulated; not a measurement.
{"formula": "Bi2Mo2O9", "space_group": "P2_1/c", "property": "the optical frequencies, with the atoms that move in each", "method": {"name": "lattice dynamics at Γ, starting from the crystal as relaxed in RPBE", "program": "our DFT code", "run_in": "RPBE", "as_run": ["Our DFT code calculated the vibrations at Γ by perturbation theory in RPBE, for the relaxed crystal."], "in_general": "The harmonic frequencies at the zone centre of the primitive cell are calculated in the ground state's own method and magnetic order, for a metal or an insulator. They leave out the longitudinal shift, anharmonicity and the rest of the zone, so they can't show that a crystal is stable. Against 15 or more crystals' measurements, r²SCAN's and HSE06's highest frequency was typically 2 or 3% off, more if soft. Our DFT code gives the force constants, or VASP the forces on displaced atoms, from which our own scripts take them. The scripts impose the crystal's symmetry and the acoustic sum rule, and find the modes."}, "notes": ["Our DFT code calculated the vibrations at Γ by perturbation theory in RPBE, for the relaxed crystal."], "values": {"lowest_optical_vibration_at_Γ_in_cm⁻¹": 21, "highest_vibration_at_Γ_without_the_longitudinal_shift_in_cm⁻¹": 915}, "structure": {"cell": {"a": 12.401, "b": 11.224, "c": 17.639, "beta": 134.7}, "sites": [["Bi", "4e", 0.0033, 0.1334, 0.2401], ["Bi", "4e", 0.3497, 0.5982, 0.2583], ["Bi", "4e", 0.3295, 0.6409, 0.6093], ["Bi", "4e", 0.3771, 0.1202, 0.6028], ["Mo", "4e", 0.0013, 0.6288, 0.9203], ["Mo", "4e", 0.0121, 0.6254, 0.5956], ["Mo", "4e", 0.3238, 0.6201, 0.9208], ["Mo", "4e", 0.3417, 0.1316, 0.9255], ["O", "4e", 0.0717, 0.2484, 0.6725], ["O", "4e", 0.0644, 0.5119, 0.8932], ["O", "4e", 0.0729, 0.0008, 0.8969], ["O", "4e", 0.0908, 0.7381, 0.6943], ["O", "4e", 0.1327, 0.1924, 0.0269], ["O", "4e", 0.1515, 0.0687, 0.6013], ["O", "4e", 0.1642, 0.571, 0.6091], ["O", "4e", 0.1662, 0.6818, 0.0555], ["O", "4e", 0.2107, 0.5089, 0.8224], ["O", "4e", 0.2165, 0.2511, 0.8913], ["O", "4e", 0.2167, 0.7443, 0.9031], ["O", "4e", 0.2396, 0.009, 0.8366], ["O", "4e", 0.4148, 0.5542, 0.0461], ["O", "4e", 0.4432, 0.0832, 0.0614], ["O", "4e", 0.4552, 0.67, 0.914], ["O", "4e", 0.461, 0.1778, 0.9114], ["O", "4e", 0.4529, 0.7418, 0.7569], ["O", "4e", 0.4815, 0.0184, 0.7491]], "relaxed_in": "RPBE", "starting_structure": "a measured one from the Crystallography Open Database"}, "notes_on_the_results": {"notes": ["Optical vibrations at Γ in cm⁻¹, each with the element that has the largest share of its kinetic energy: 21 (59% Bi), 23 (60% Bi), 27 (79% Bi), 29 (67% Bi), 29 (65% Bi), 31 (86% Bi), 32 (72% Bi), 33 (87% Bi), 34 (62% Bi), 34 (79% Bi), 35 (59% Bi), 38 (52% Bi), 39 (48% Bi), 39 (66% Bi), 40 (39% Mo), 43 (61% Bi), 45 (49% Bi), 46 (37% Bi), 46 (58% Bi), 46 (36% Bi), 47 (65% Bi), 49 (65% Bi), 50 (55% Bi), 52 (82% Bi), 52 (66% Bi), 52 (50% Bi), 54 (61% Bi), 56 (66% Bi), 57 (64% Bi), 59 (66% Bi), 59 (34% Mo), 59 (76% Bi), 59 (48% Bi), 60 (62% Bi), 62 (53% Bi), 63 (38% Mo), 64 (35% Mo), 66 (50% Bi), 66 (49% Bi), 66 (36% Bi), 67 (58% Bi), 67 (38% Mo), 69 (45% Mo), 71 (36% Mo), 72 (46% Bi), 72 (61% Bi), 73 (44% Bi), 74 (67% Bi), 74 (37% Bi), 77 (65% Bi), 77 (51% Bi), 79 (37% Mo), 80 (43% Bi), 81 (44% Bi), 83 (39% Mo), 84 (47% Mo), 84 (40% O), 85 (37% Mo), 86 (40% O), 88 (37% Bi), 89 (52% Bi), 90 (46% Mo), 91 (46% Mo), 91 (56% Bi), 94 (63% O), 94 (40% Mo), 96 (52% O), 96 (53% Mo), 97 (38% Bi), 99 (49% Mo), 100 (44% O), 100 (43% O), 101 (42% O), 102 (47% Bi), 104 (54% O), 105 (50% O), 107 (42% Bi), 107 (50% O), 107 (48% O), 109 (48% O), 110 (39% Bi), 113 (65% O), 115 (38% O), 115 (40% O), 117 (48% O), 119 (39% Bi), 124 (50% O), 125 (58% O), 125 (52% O), 126 (54% O), 127 (41% O), 127 (59% O), 128 (71% O), 130 (60% O), 135 (71% O), 137 (56% O), 138 (46% O), 140 (45% O), 142 (71% O), 145 (51% O), 145 (68% O), 146 (64% O), 146 (61% O), 147 (78% O), 151 (80% O), 151 (74% O), 151 (83% O), 153 (76% O), 153 (68% O), 157 (69% O), 157 (77% O), 157 (87% O), 162 (72% O), 164 (79% O), 164 (83% O), 167 (83% O), 168 (89% O), 172 (85% O), 174 (87% O), 176 (84% O), 177 (92% O), 177 (88% O), 181 (88% O), 182 (90% O), 182 (83% O), 184 (81% O), 185 (88% O), 189 (92% O), 190 (92% O), 194 (83% O), 195 (84% O), 197 (90% O), 197 (76% O), 200 (85% O), 206 (90% O), 207 (84% O), 207 (87% O), 211 (91% O), 214 (89% O), 214 (88% O), 216 (92% O), 217 (83% O), 217 (86% O), 229 (91% O), 233 (90% O), 247 (88% O), 247 (88% O), 253 (88% O), 256 (90% O), 258 (87% O), 262 (89% O), 262 (86% O), 262 (89% O), 263 (88% O), 265 (87% O), 266 (92% O), 268 (88% O), 272 (89% O), 274 (83% O), 275 (94% O), 277 (95% O), 278 (93% O), 278 (94% O), 280 (92% O), 282 (87% O), 284 (89% O), 286 (98% O), 286 (84% O), 288 (96% O), 290 (94% O), 291 (89% O), 291 (91% O), 292 (94% O), 296 (93% O), 296 (90% O), 298 (96% O), 300 (95% O), 301 (95% O), 302 (92% O), 303 (95% O), 304 (91% O), 306 (89% O), 309 (93% O), 311 (95% O), 312 (93% O), 312 (92% O), 316 (97% O), 318 (95% O), 318 (97% O), 322 (96% O), 323 (93% O), 326 (94% O), 327 (96% O), 329 (92% O), 330 (91% O), 331 (95% O), 332 (93% O), 333 (94% O), 336 (91% O), 337 (92% O), 339 (96% O), 341 (93% O), 342 (92% O), 344 (93% O), 345 (95% O), 346 (96% O), 346 (96% O), 349 (95% O), 350 (95% O), 352 (93% O), 352 (95% O), 353 (94% O), 354 (92% O), 354 (90% O), 357 (96% O), 357 (92% O), 357 (95% O), 359 (92% O), 362 (88% O), 362 (97% O), 363 (95% O), 365 (92% O), 368 (91% O), 370 (89% O), 370 (90% O), 372 (87% O), 373 (89% O), 374 (94% O), 378 (96% O), 380 (89% O), 381 (96% O), 383 (88% O), 387 (97% O), 392 (98% O), 392 (98% O), 430 (92% O), 442 (92% O), 443 (92% O), 457 (92% O), 465 (93% O), 488 (94% O), 522 (97% O), 524 (97% O), 546 (96% O), 550 (97% O), 661 (76% O), 663 (77% O), 667 (78% O), 667 (76% O), 688 (77% O), 690 (77% O), 707 (77% O), 709 (78% O), 709 (76% O), 710 (75% O), 713 (78% O), 714 (77% O), 717 (77% O), 718 (79% O), 721 (78% O), 725 (79% O), 726 (78% O), 728 (79% O), 728 (79% O), 732 (79% O), 734 (77% O), 740 (78% O), 744 (78% O), 746 (76% O), 747 (77% O), 748 (78% O), 755 (80% O), 758 (77% O), 761 (81% O), 769 (80% O), 771 (81% O), 775 (81% O), 778 (78% O), 782 (83% O), 783 (80% O), 792 (83% O), 793 (83% O), 804 (85% O), 805 (83% O), 809 (84% O), 810 (86% O), 815 (88% O), 817 (86% O), 834 (87% O), 839 (89% O), 847 (90% O), 852 (94% O), 856 (92% O), 870 (97% O), 871 (97% O), 872 (97% O), 873 (97% O), 879 (96% O), 881 (94% O), 882 (90% O), 884 (89% O), 889 (93% O), 891 (92% O), 893 (91% O), 899 (89% O), 909 (90% O), 910 (90% O), 912 (89% O), 915 (88% O). In a polar crystal these are the transverse frequencies.", "Each element's frequency in cm⁻¹, if one of its atoms moved in every primitive cell, all in step, with the other atoms held, as a root mean square over sites and directions: Bi 106, Mo 385 and O 463. The root mean square of all the frequencies at Γ, with the three acoustic ones as zero, is 416 cm⁻¹."]}, "run_times": {"this_calculation": ["Our DFT code, RPBE DFPT Γ-point phonons with their ground state (104 atoms, 8 k-points): 36 min on 16 vCPUs (Intel Xeon)."]}}